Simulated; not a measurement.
{"formula": "Na3LaHo2Te6", "space_group": "C2/m", "property": "electric field gradients and quadrupole couplings", "method": {"name": "r²SCAN+rVV10", "program": "our DFT code", "known_error": "In our tests on 74 crystals, 83 quadrupole couplings of various elements lay typically 10% from the measured ones, and within 25% four times in five, though small ones can be far off."}, "notes": ["The gradients are for atoms at rest. Vzz is the tensor's principal value of largest size. A coupling is the size of eQVzz/h, for the isotope's tabulated quadrupole moment Q (Stone, IAEA, INDC(NDS)-0833, 2021). A site's number counts its element's sites in the structure's order.", "Spin–orbit coupling is left out, which can move the gradients at and beside Te. In our tests it moved some heavy elements' by next to nothing, and Bi's in Bi₂Se₃ by over half.", "Any hyperfine field from the 4f moments of Ho is left out.", "The remaining notes are on the crystal's structure and ground state.", "Ho is calculated as trivalent, with its 4f electrons held in the core, so their moment and levels are left out. Its PAW file is pslibrary's, regenerated with an added f projector that was set by agreement with VASP.", "The gap in r²SCAN+rVV10 is typically 20 to 30% too narrow, by our tests.", "With spin–orbit coupling a gap in r²SCAN+rVV10 is usually too narrow, so it needn't be nearer the real one than the gap without.", "The ground state's values with spin–orbit coupling are our DFT code's without it, plus the changes that VASP finds in r²SCAN, since our DFT code can't add it with our PAW files that hold 4f electrons in the core."], "caution": "The crystal's structure or ground state is in some doubt; see the notes after the results.", "structure": {"cell": {"a": 7.712, "b": 13.365, "c": 7.85, "beta": 109.18}, "sites": [["Na", "2a", 0, 0, 0], ["Na", "4g", 0, 0.3374, 0], ["La", "2d", 0, 0.5, 0.5], ["Ho", "4h", 0, 0.1673, 0.5], ["Te", "4i", 0.2328, 0, 0.7375], ["Te", "8j", 0.2473, 0.1731, 0.2621]], "relaxed_in": "r²SCAN+rVV10", "starting_structure": "a calculated one from the Alexandria database"}, "values": {"sites": {"Na1": {"Vzz_1e21_V_per_m2": -0.32, "asymmetry": 0.02, "Vzz_axis": "towards a neighbouring Te", "isotope": "23Na", "quadrupole_coupling_size_MHz": 0.801, "highest_NQR_line_MHz": 0.4}, "Na2": {"Vzz_1e21_V_per_m2": 0.162, "asymmetry": 0.36, "Vzz_axis": "towards a neighbouring Te", "isotope": "23Na", "quadrupole_coupling_size_MHz": 0.409, "highest_NQR_line_MHz": 0.209}, "La": {"Vzz_1e21_V_per_m2": 1.48, "asymmetry": 0.18, "isotope": "139La", "quadrupole_coupling_size_MHz": 7.39, "highest_NQR_line_MHz": 1.58}, "Ho": {"Vzz_1e21_V_per_m2": null}, "Te1": {"Vzz_1e21_V_per_m2": -3.86, "asymmetry": 0.14}, "Te2": {"Vzz_1e21_V_per_m2": -3.62, "asymmetry": 0.26}}}, "ground_state": {"method": "r²SCAN+rVV10", "program": "our DFT code", "energy_above_hull_meV_per_atom": 5, "magnetic_order_without_4f_moments": "none"}, "notes_on_the_results": {"notes": ["In 10²¹ V/m², Vzz comes out as −0.57 (asymmetry 0.21) at Ho. That isn't given as a value, since the 4f electrons are frozen as a round shell, which leaves out their own gradient.", "The remaining notes are on the crystal's structure and ground state.", "The ground state's band edges weren't searched for again with spin–orbit coupling, so its gap with that may be too wide."]}, "run_times": {"this_property": ["Our DFT code, r²SCAN+rVV10 single point with electric field gradients (12 atoms, 108 k-points): 19 s on 16 vCPUs (Intel Xeon)."]}}